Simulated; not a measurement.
{"step": "Co(acac)2* → Co(acac)* + acac*", "abbreviations": {"acac": "acetylacetonate, C5H7O2"}, "face": "Co(0001)", "about": "Part of a network of reactions for the thermal atomic layer deposition of Co on itself. The slab was cut from the crystal at rev-vdW-DF2's lattice (a = 2.478, c = 4.003 Å), and is 6.0 Å thick, with its lowest 50% of atoms held. It's a magnet in rev-vdW-DF2, with up to 1.7 μB on an atom, and the learned potentials that proposed its structures take no spin. In rev-vdW-DF2's tests of this slab with Cl, CO and an adatom, a finer k-mesh than the energies' moved an energy of adsorption by up to 0.02 eV (1.2%), a wider cell (where the site was the same) by 0.01 eV (0.7%), and more held layers by 0.02 eV (0.9%), where the percentages are of those energies' mean size. r²SCAN+rVV10 makes the clean slab a stronger magnet than rev-vdW-DF2 does (1.80 μB an atom against 1.67), and can stand apart on it: counted from CH₄ and H₂, it puts a C atom 0.67 eV higher, against at most 0.13 on the pure metals without spin.", "method": "Plane-wave PAW DFT in our DFT code. rev-vdW-DF2 made the structures and vibrations, from starts that learned potentials proposed, and r²SCAN+rVV10, optB88-vdW and RPBE are single points on those structures. optB88-vdW is close kin to rev-vdW-DF2, so their agreement shows little, and RPBE has no dispersion, so it binds large fragments too weakly. A star marks what is adsorbed. Each fragment is alone in its cell on a clean face, where a film that grows is crowded and rough. Energies are electronic, with no zero-point energy unless they say so. The slab is Co100, with its lowest 50 atoms held, in a cell of 1.33 nm² by 22.5 Å, with a dipole correction. Its k-mesh is 2×2 shifted for structures and 2×2 shifted for energies, which are extrapolated from a Gaussian smearing of 0.2 eV. Each energy had a search for lower electronic states. rev-vdW-DF2's also tested for a magnet, and the other methods have spin only where it found one. Wavenumbers are with the slab held still, so by the reduced mass the stretch of a bond to one of its atoms is too low, by up to about half where that atom is much the lighter. Reactants and products are each at their lowest found, and apart, from runs that aren't among those timed here. For a metal complex that any cycle doses, a whole silane, H2, O2, O3 and N2O, that is only among the forms in which it lands from the gas. Free molecules and solids were relaxed in rev-vdW-DF2 too, in cells and meshes of their own, and each method has one cutoff for them and the slab. Atoms count as bonded within 1.22 times the sum of their covalent radii plus 0.1 Å, and hollows of different stacking aren't told apart.", "search": "The learned potential PET-MAD began 32 scans, and refined the lowest, which it also tried at 24 other places. Another learned potential climbed from 32 copies of the lowest tops. DFT tried 1 of the lowest paths, and a lower one may exist. Moves between sites and conformers are taken to be faster than the step. One calculator jumped between all these structures, which is the likely cause of any warning on its trajectory's energy.", "known_errors": ["Against 15 barriers of small molecules on Ru, Rh, Ir and NiAl, derived from measurements (three are those of functionals that match molecular beams, one of them RPBE), the mean absolute error was 0.41 eV (46% of the mean size) in rev-vdW-DF2, 0.50 (55%) in r²SCAN+rVV10, 0.35 (39%) in optB88-vdW and 0.16 (18%) in RPBE. On average rev-vdW-DF2 put the 7 from the gas 0.56 eV (77%) too low, the 5 splittings on the surface 0.29 eV (31%) too low and the 3 recombinations 0.28 eV (22%) too high. In rev-vdW-DF2, 29 differences between them of over 0.2 eV (0.87 on average) were 58% off, and 86% had the right sign. So rev-vdW-DF2 missed our pass mark (0.2 eV and 25%, with differences under 50% off and 85% right in sign). RPBE met it. Trends between faces are barely tested. No measured case had a halogen, a precursor or a large ligand, or was on Mo or a silicide.", "In all 26 whole reactions that were checked against tabulated enthalpies (of metal halides, carbonyls and RuO₄), all four methods put the way from the gaseous precursor to the film too far uphill, by a mean 1.6 to 1.9 eV a molecule (47% to 57% of the mean size). Their spread doesn't show this error, and how it's shared among the steps is unknown.", "A random 162 steps were searched again on PET-MAD alone, about three times as hard and from another seed. In rev-vdW-DF2 its top was over 0.1 eV lower (about 14% of a typical barrier) in 24, and that much higher in 11. Only 10 of the lower ones were converged saddles that lead to the products, and those were at most 0.5 eV lower.", "As a test of the program alone, VASP made r²SCAN+rVV10 single points on the same structures for 1099 steps of smaller fragments without spin. Its barriers differed from our DFT code's by a mean 0.004 eV (0.6% of their mean size), and by at most 0.03."], "outcome": "On the lowest proposed path DFT couldn't converge this step's saddle, so the barrier is only an estimate, which may be too high or too low. The top is no stationary point: DFT relaxed it with its reacting coordinates held where PET-MAD's path was highest, and with springs on any other bond within the adsorbate that was about to part. Its distances from the slab were held too, as a first relaxation slid away from that point or was otherwise unsound. ", "reaction_energy_eV": {"rev-vdW-DF2": 0.16, "r²SCAN+rVV10": -0.04, "optB88-vdW": 0.28, "RPBE": 0.0, "range": "0.32 eV, 267% of their mean size (0.32 eV without RPBE)", "signs": "differ"}, "in_rev-vdW-DF2": {"apart": {"Co(acac)2*": "Co to 2 Co; C to 1 Co (×5); O to 1 Co (×3)", "Co(acac)*": "Co to 4 Co; C to 1 Co (×2); O to 2 Co; C to 3 Co", "acac*": "C to 1 Co (×2); O to 2 Co (×2); C to 2 Co"}, "at_the_top": {"bonds_to_the_slab_Å": {"Co1–Co(s)": [2.25, 2.38, 2.52], "C6–Co(s)": [1.96], "O7–Co(s)": [1.92], "C8–Co(s)": [1.99, 2.28, 2.29], "C10–Co(s)": [2.12], "C20–Co(s)": [1.94], "O21–Co(s)": [1.96, 1.99], "C22–Co(s)": [2.12, 2.18], "C24–Co(s)": [1.94], "O29–Co(s)": [1.96, 1.99]}, "own_bonds_Å": {"C2–C6": 1.5, "Co1–O7": 1.97, "C6–O7": 1.38, "C6–C8": 1.49, "C8–C10": 1.5, "C10–C11": 1.51, "Co1–O15": 1.87, "C10–O15": 1.31, "C16–C20": 1.5, "C20–O21": 1.38, "C20–C22": 1.47, "C22–C24": 1.47, "C24–C25": 1.5, "C24–O29": 1.38}, "bader_charge_e": -1.7, "bader_charges_e": {"Co1": 0.78, "C2": 0.03, "C6": 0.43, "O7": -1.03, "C8": -0.27, "C10": 0.61, "C11": 0.0, "O15": -1.07, "C16": 0.03, "C20": 0.42, "O21": -1.06, "C22": -0.19, "C24": 0.42, "C25": 0.03, "O29": -1.04}, "work_function_eV": {"clean": 5.22, "with_it": 4.14}, "d_band_centre_of_the_bonded_atoms_when_clean_eV": -1.39, "moment_of_the_cell_μB": {"clean": 165.6, "with_it": 164.89}, "largest_move_of_a_slab_atom_Å": 0.22, "wavenumbers_cm-1": "46i 81 95 110 123 134 143 152 157 162 181 195 217 219 222 227 229 249 255 287 310 319 320 358 373 381 392 429 434 478 488 508 547 575 578 631 639 744 780 802 806 899 927 929 936 968 973 984 994 999 1005 1066 1077 1132 1151 1162 1180 1190 1227 1292 1335 1338 1342 1346 1346 1398 1403 1406 1407 1414 1420 1421 1422 2727 2879 2898 2901 2902 2933 2959 2960 2981 3006 3009 3016 3017 3019"}}, "notes": ["Whatever has over nine atoms other than H is in a wider cell than the rest. Each energy is taken against its own cell's clean slab.", "In RPBE the reactant lies above the free molecule at this structure, so that method's rates here mean little."], "doubts": ["Some of these results are doubtful; see the notes after them."], "notes_on_the_results": {"doubts": ["Co(acac)2* changes the cell's moment by -1.5 μB in rev-vdW-DF2, but by +0.7 in r²SCAN+rVV10, so their magnetic states may differ.", "The top changes the cell's moment by -0.7 μB in rev-vdW-DF2, but by +2.4 in r²SCAN+rVV10, so their magnetic states may differ.", "Each method takes the free molecule at its own lowest spin, with 1 unpaired electron in rev-vdW-DF2, but 3 in r²SCAN+rVV10. On the surface they all began from rev-vdW-DF2's spin, so one that favours another may bind it too weakly, by up to several tenths of an eV.", "On PET-MAD the molecule broke as it landed in 18 of 112 tries, so it probably also has a faster way to split than this one."]}, "run_times": ["a search for a fragment's poses with the learned potential PET-MAD (129 atoms): 3,472 s on 16 vCPUs (Intel Xeon).", "a search for a step's saddles with the learned potential PET-MAD (129 atoms): 3,448 s on 16 vCPUs (AMD EPYC).", "rev-vdW-DF2 search for a saddle and its ends in our DFT code, with the learned potential PET-MAD choosing the steps, 2 runs (129 atoms): 905 to 2,986 s each on 16 vCPUs (AMD EPYC).", "rev-vdW-DF2 relaxation of a slab in our DFT code (100 atoms): 225 s on 16 vCPUs (AMD EPYC).", "rev-vdW-DF2 single point on a slab in our DFT code, with a search for lower electronic states, 3 runs (100 to 129 atoms): 259 to 422 s each on 16 vCPUs (AMD EPYC).", "r²SCAN+rVV10 single point on a slab in our DFT code, with a search for lower electronic states, 2 runs (100 to 129 atoms): 455 to 791 s each on 16 vCPUs (AMD EPYC, Intel Xeon).", "optB88-vdW single point on a slab in our DFT code, with a search for lower electronic states, 2 runs (100 to 129 atoms): 285 to 323 s each on 16 vCPUs (AMD EPYC).", "RPBE single point on a slab in our DFT code, with a search for lower electronic states, 2 runs (100 to 129 atoms): 281 to 384 s each on 16 vCPUs (AMD EPYC).", "searches for saddles and their ends with a learned potential, and not DFT (129 atoms): 36 s on one shared H100.", "rev-vdW-DF2 relaxation of a held top in our DFT code, with the learned potential PET-MAD choosing the steps (129 atoms): 1,241 s on 16 vCPUs (Intel Xeon).", "rev-vdW-DF2 force constants of an adsorbate by finite differences in our DFT code, 5 runs (129 atoms): 1,853 to 5,123 s each on 16 vCPUs (AMD EPYC, Intel Xeon)."]}